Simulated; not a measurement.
{"material": "HfW₂ on CdS(10-10)", "family": "metallic compounds on III–V and II–VI semiconductors", "design": {"semiconductor": "CdS", "face": "(10-10)", "contact": "HfW2"}, "name": "HfW₂ on CdS(10-10)", "semiconductor": "CdS", "semiconductor_face": "(10-10)", "contact": "HfW2", "contact_structure": "relaxed from COD 1538989", "contact_space_group": "Fd-3m", "spin": "none, so any magnetic order is left out", "terminating_element": null, "segregated_element": null, "method": "Periodic cells of alternating semiconductor and contact, each with two interfaces and its own orientation of the contact, which takes the strain. The learned potential PET-MAD chose each cell's endings and arrangement. Our DFT code then relaxed all but the semiconductor's middle in r²SCAN (PAW, 480 eV). A barrier joins r²SCAN's Fermi level to the bulk's HSE06 band edges through the electrostatic potential in that middle, with spin–orbit coupling in the valence edge. It and the interface energy are means of the cell's two interfaces. The interface energy is against the bulk semiconductor and the strained contact, whose strain energy is the learned potential's, at the chemical potentials given, and against the pure element for any added atoms. A relaxation has settled once its forces are under 0.12 eV/Å and the next step promises under 0.03 eV, or once they are under 0.35 eV/Å and two steps have gained under 0.03 eV.", "check_against_measurements": {"summary": "This method failed its comparison with measurements on such contacts. Against 47 published barriers of cleanly laid contacts on III–V crystals, nearly all pure metals and two on an antimony-covered face, it was 0.30 eV off (root mean square), and 0.19 eV too low on average. The difference between two contacts on one crystal was 0.22 eV off, which is worse than the 0.17 eV of predicting none, though the difference between two semiconductors under one metal did beat that. These compounds, the ordered alloys and interface energies are unchecked. So these values are this method's, and aren't known to be a real contact's.", "properties": {}}, "notes": ["with one cell, the barrier is that of the arrangement found, and another search could give a different one", "every interface is clean and at 0 K; the search lets the outer 3 to 4 Å of each crystal mix, which for a reactive metal can take up most or all of the contact, as that may be only 11 Å thick", "the search is short and can miss the lowest arrangement, and the barriers have no image lowering or band bending", "the k-mesh is shifted to leave out the zone's centre, so states at a band's very edge aren't sampled; a negative barrier means that the Fermi level lies in the band, and its size is rough", "VASP supplied the band edges' small steps from the k-mesh to the true extrema, and the spin–orbit shift", "the comparison with measurements above has no II–VI crystal; in a separate one, electron barriers on ZnS, ZnTe and CdTe were nearly 0.4 eV too low"], "caution": "Some of these results are doubtful; see the notes after them.", "electron_barrier_eV": 0.28, "hole_barrier_eV": 1.88, "hse06_band_gap_eV": 2.16, "interface_energy_J_per_m2": 0.53, "values_are": "means over the cells", "cells_without_a_result": 0, "barrier_standard_error_eV": 0.31, "barrier_standard_error_is": "from the difference between a cell's two interfaces", "chemical_potentials_against_the_elements_eV": {"Cd": -0.81, "S": -0.81, "Hf": -0.25, "W": -0.12}, "cells": [{"contact_face": "(100)", "contact_strains_percent": [5.5, -6.9], "area_angstrom2": 113.1, "formula": "Cd52Hf34S56W56", "electron_barrier_eV": 0.28, "hole_barrier_eV": 1.88, "interface_energy_J_per_m2": 0.53, "rough_electron_barriers_at_the_semiconductors_upper_and_lower_faces_from_the_field_in_its_middle_eV": [0.59, -0.03], "depth_of_the_deepest_atom_whose_bonding_differs_from_the_bulks_angstrom": 4.0, "k_mesh": [4, 2, 1], "largest_force_eV_per_angstrom": 0.083, "relaxation_settled": true, "thickest_mixed_layer_angstrom": 1.1, "contact_atoms": 90, "contact_atoms_over_3.6_angstrom_from_the_semiconductors": 56, "structure_from_the_learned_potential": {"lattice_angstrom": [[4.17, 6.778, 0.0], [-12.511, 6.778, 0.0], [-2.894, 0.249, 38.037]], "species": ["W", "W", "W", "W", "W", "W", "W", "W", "Hf", "Hf", "Hf", "Hf", "W", "W", "W", "W", "W", "W", "W", "W", "Hf", "Hf", "Hf", "Hf", "S", "S", "S", "S", "S", "S", "Hf", "Cd", "Cd", "Cd", "Cd", "S", "S", "Cd", "Cd", "S", "S", "S", "Cd", "S", "Cd", "Cd", "Cd", "S", "Cd", "S", "Cd", "S", "Cd", "S", "Cd", "S", "Cd", "S", "Cd", "S", "Cd", "S", "Cd", "S", "Cd", "S", "Cd", "S", "Cd", "S", "Cd", "S", "Cd", "S", "Cd", "S", "Cd", "S", "Cd", "S", "Cd", "S", "Cd", "S", "Cd", "S", "Cd", "S", "Cd", "S", "Cd", "S", "Cd", "S", "Cd", "S", "Cd", "S", "Cd", "S", "Cd", "S", "Cd", "S", "Cd", "S", "Cd", "S", "Cd", "S", "S", "S", "Cd", "Cd", "S", "S", "Cd", "Cd", "Cd", "Cd", "S", "S", "S", "Cd", "Cd", "Cd", "Cd", "Cd", "Hf", "S", "S", "S", "S", "S", "Hf", "Hf", "Hf", "Hf", "W", "W", "W", "W", "W", "W", "W", "W", "Hf", "Hf", "Hf", "Hf", "W", "W", "W", "W", "W", "W", "W", "W", "Hf", "Hf", "Hf", "Hf", "W", "W", "W", "W", "W", "W", "W", "W", "Hf", "Hf", "Hf", "Hf", "W", "W", "W", "W", "W", "W", "W", "W", "Hf", "Hf", "Hf", "Hf", "W", "W", "W", "W", "W", "W", "W", "W", "Hf", "Hf", "Hf", "Hf"], "cartesian_positions_angstrom": [[-2.527, 10.295, -15.136], [-2.027, 7.71, -15.099], [-7.218, 6.049, -15.108], [-7.741, 8.57, -15.095], [-8.308, 11.092, -15.052], [3.685, 6.848, -15.018], [-1.003, 2.61, -15.012], [-1.516, 5.146, -15.011], [-5.419, 10.661, -14.282], [0.832, 7.333, -14.169], [-4.344, 5.618, -14.192], [-10.626, 8.967, -14.068], [-0.974, 9.414, -13.232], [-6.037, 7.726, -13.238], [-8.839, 6.895, -13.23], [-7.169, 12.796, -13.164], [2.57, 5.05, -13.142], [-3.552, 8.738, -13.17], [-2.612, 3.464, -13.017], [-0.016, 4.193, -12.95], [-6.994, 4.799, -12.381], [-7.911, 9.761, -12.359], [-1.774, 6.556, -12.315], [-0.75, 1.285, -12.256], [-5.352, 11.62, -11.917], [0.833, 6.218, -11.849], [-4.243, 6.896, -11.802], [-4.516, 3.962, -11.293], [-7.408, 7.277, -11.26], [-8.505, 12.16, -11.224], [0.49, 8.45, -10.86], [-10.315, 7.576, -10.806], [1.663, 3.5, -10.586], [-1.404, 4.026, -10.293], [-3.012, 9.454, -10.308], [-1.513, 7.367, -9.851], [-1.486, 1.345, -9.783], [-6.776, 10.132, -9.734], [-10.448, 7.062, -8.168], [2.035, 4.165, -8.05], [-6.323, 4.024, -8.001], [-2.073, 4.232, -7.834], [2.208, 6.649, -7.692], [-6.265, 11.219, -7.58], [-2.026, 6.687, -7.411], [-6.369, 6.439, -7.454], [-4.213, 3.416, -6.644], [0.128, 7.643, -6.569], [0.017, 3.366, -6.622], [0.09, 0.834, -6.578], [-4.198, 10.165, -6.593], [-4.252, 7.582, -6.672], [-8.398, 10.21, -6.624], [-8.37, 7.643, -6.651], [0.0, 6.781, -4.214], [0.0, 4.226, -4.214], [0.0, 0.003, -4.214], [-8.341, 11.004, -4.214], [-4.17, 6.781, -4.214], [-4.17, 4.226, -4.214], [-8.341, 6.781, -4.214], [-4.17, 11.004, -4.214], [-2.085, 3.392, -3.01], [2.085, 7.615, -3.01], [2.085, 3.392, -3.01], [-10.426, 7.615, -3.01], [-6.256, 3.392, -3.01], [-2.085, 7.615, -3.01], [-6.256, 10.169, -3.01], [-6.256, 7.615, -3.01], [2.085, 6.781, -0.602], [2.085, 4.226, -0.602], [-10.426, 6.781, -0.602], [-6.256, 11.004, -0.602], [-2.085, 6.781, -0.602], [-2.085, 4.226, -0.602], [-6.256, 6.781, -0.602], [-6.256, 4.226, -0.602], [0.0, 3.392, 0.602], [0.0, 0.837, 0.602], [-8.341, 10.169, 0.602], [-8.341, 7.615, 0.602], [-4.17, 3.392, 0.602], [0.0, 7.615, 0.602], [-4.17, 10.169, 0.602], [-4.17, 7.615, 0.602], [0.0, 0.003, 3.01], [-8.341, 11.004, 3.01], [-8.341, 6.781, 3.01], [-4.17, 11.004, 3.01], [0.0, 6.781, 3.01], [0.0, 4.226, 3.01], [-4.17, 6.781, 3.01], [-4.17, 4.226, 3.01], [2.085, 3.392, 4.214], [-10.426, 7.615, 4.214], [-6.256, 10.169, 4.214], [-6.256, 7.615, 4.214], [-2.085, 3.392, 4.214], [2.085, 7.615, 4.214], [-6.256, 3.392, 4.214], [-2.085, 7.615, 4.214], [-10.258, 6.721, 6.52], [-6.249, 10.992, 6.628], [-6.249, 6.729, 6.603], [-6.397, 4.171, 6.646], [1.932, 6.739, 6.655], [2.03, 4.232, 6.67], [-1.976, 6.787, 6.642], [-1.923, 4.247, 6.598], [-8.266, 7.891, 7.531], [0.022, 0.891, 7.43], [-4.136, 3.513, 7.491], [-4.256, 9.799, 7.648], [-4.134, 7.256, 7.909], [-0.017, 7.797, 7.96], [0.018, 3.422, 8.097], [-8.349, 10.688, 8.154], [-11.342, 7.204, 9.516], [-8.645, 8.284, 9.92], [-5.263, 9.588, 10.003], [-3.801, 4.22, 10.003], [1.752, 5.785, 10.1], [-4.492, 6.846, 10.441], [0.463, 8.203, 10.477], [1.493, 3.162, 10.619], [-5.7, 11.906, 10.728], [-1.32, 3.583, 10.77], [-8.651, 11.908, 11.187], [-7.373, 6.138, 11.288], [-1.537, 6.098, 11.974], [-0.548, 0.798, 12.044], [-2.442, 9.269, 12.043], [-7.743, 9.499, 12.134], [-4.247, 4.094, 12.453], [-5.104, 9.328, 12.484], [1.006, 5.734, 12.523], [-10.457, 7.457, 12.557], [-5.928, 6.34, 13.218], [-3.364, 7.147, 13.24], [-2.354, 2.021, 13.257], [-0.73, 7.997, 13.31], [0.223, 2.839, 13.329], [-8.459, 5.507, 13.365], [-9.644, 10.473, 13.374], [-6.951, 11.391, 13.453], [-1.586, 4.936, 14.333], [3.639, 6.583, 14.411], [-7.763, 8.359, 14.441], [-2.573, 10.147, 14.436], [-4.395, 5.441, 15.233], [-4.89, 7.984, 15.258], [-3.883, 2.888, 15.26], [-10.682, 8.804, 15.278], [0.798, 7.108, 15.269], [1.29, 4.56, 15.288], [-10.099, 6.286, 15.317], [-5.41, 10.518, 15.317], [-7.23, 5.863, 16.262], [-2.047, 7.54, 16.198], [-1.032, 2.437, 16.219], [-8.308, 10.907, 16.279], [-9.091, 7.96, 17.203], [-3.855, 9.658, 17.21], [-2.839, 4.567, 17.175], [2.358, 6.261, 17.201], [-6.463, 8.803, 17.207], [-5.428, 3.732, 17.199], [-0.255, 5.414, 17.192], [-11.713, 7.118, 17.204], [-4.639, 6.692, 18.148], [0.541, 8.381, 18.154], [1.572, 3.302, 18.159], [-5.694, 11.781, 18.162], [-8.051, 9.656, 19.11], [-6.982, 4.574, 19.123], [-1.8, 6.26, 19.126], [-0.774, 1.188, 19.124], [-7.509, 7.116, 19.119], [-2.297, 8.803, 19.124], [-1.29, 3.724, 19.13], [-8.586, 12.203, 19.12], [-5.162, 9.23, 20.071], [-4.132, 4.14, 20.106], [1.049, 5.843, 20.103], [-10.401, 7.548, 20.074], [-7.004, 11.364, 21.004], [-5.941, 6.262, 21.053], [-0.752, 7.955, 21.068], [0.265, 2.876, 21.06], [-8.55, 5.427, 21.026], [-3.344, 7.095, 21.054], [-2.326, 2.03, 21.083], [-9.633, 10.51, 21.027], [-2.558, 10.081, 21.991], [-1.56, 4.971, 22.057], [3.668, 6.704, 22.004], [-7.772, 8.396, 21.961]]}, "structure_relaxed_in_r2scan": {"lattice_angstrom": [[4.17, 6.778, 0.0], [-12.511, 6.778, 0.0], [-2.896, 0.232, 38.102]], "species": ["W", "W", "W", "W", "W", "W", "W", "W", "Hf", "Hf", "Hf", "Hf", "W", "W", "W", "W", "W", "W", "W", "W", "Hf", "Hf", "Hf", "Hf", "S", "S", "S", "S", "S", "S", "Hf", "Cd", "Cd", "Cd", "Cd", "S", "S", "Cd", "Cd", "S", "S", "S", "Cd", "S", "Cd", "Cd", "Cd", "S", "Cd", "S", "Cd", "S", "Cd", "S", "Cd", "S", "Cd", "S", "Cd", "S", "Cd", "S", "Cd", "S", "Cd", "S", "Cd", "S", "Cd", "S", "Cd", "S", "Cd", "S", "Cd", "S", "Cd", "S", "Cd", "S", "Cd", "S", "Cd", "S", "Cd", "S", "Cd", "S", "Cd", "S", "Cd", "S", "Cd", "S", "Cd", "S", "Cd", "S", "Cd", "S", "Cd", "S", "Cd", "S", "Cd", "S", "Cd", "S", "Cd", "S", "S", "S", "Cd", "Cd", "S", "S", "Cd", "Cd", "Cd", "Cd", "S", "S", "S", "Cd", "Cd", "Cd", "Cd", "Cd", "Hf", "S", "S", "S", "S", "S", "Hf", "Hf", "Hf", "Hf", "W", "W", "W", "W", "W", "W", "W", "W", "Hf", "Hf", "Hf", "Hf", "W", "W", "W", "W", "W", "W", "W", "W", "Hf", "Hf", "Hf", "Hf", "W", "W", "W", "W", "W", "W", "W", "W", "Hf", "Hf", "Hf", "Hf", "W", "W", "W", "W", "W", "W", "W", "W", "Hf", "Hf", "Hf", "Hf", "W", "W", "W", "W", "W", "W", "W", "W", "Hf", "Hf", "Hf", "Hf"], "cartesian_positions_angstrom": [[-2.523, 10.308, -15.165], [-2.025, 7.745, -15.148], [-7.227, 6.066, -15.152], [-7.741, 8.576, -15.132], [-8.312, 11.116, -15.086], [3.704, 6.868, -15.04], [-1.021, 2.648, -15.03], [-1.511, 5.172, -15.073], [-5.433, 10.658, -14.316], [0.844, 7.39, -14.194], [-4.331, 5.659, -14.329], [-10.633, 8.978, -14.098], [-0.973, 9.462, -13.242], [-6.068, 7.779, -13.293], [-8.828, 6.893, -13.236], [-7.16, 12.8, -13.175], [2.604, 5.108, -13.182], [-3.587, 8.742, -13.239], [-2.651, 3.484, -13.071], [-0.023, 4.23, -12.993], [-6.937, 4.869, -12.376], [-7.923, 9.775, -12.392], [-1.783, 6.55, -12.383], [-0.75, 1.351, -12.256], [-5.261, 11.571, -11.941], [0.824, 6.211, -11.9], [-4.25, 6.81, -11.953], [-4.585, 3.9, -11.204], [-7.388, 7.357, -11.281], [-8.486, 12.206, -11.245], [0.486, 8.423, -10.891], [-10.34, 7.584, -10.831], [1.546, 3.493, -10.632], [-1.43, 4.02, -10.402], [-2.94, 9.439, -10.388], [-1.516, 7.316, -9.882], [-1.524, 1.335, -9.793], [-6.876, 10.254, -9.731], [-10.426, 7.062, -8.172], [2.048, 4.173, -8.052], [-6.32, 4.016, -7.976], [-2.08, 4.21, -7.867], [2.226, 6.651, -7.681], [-6.254, 11.222, -7.551], [-2.022, 6.659, -7.443], [-6.364, 6.43, -7.434], [-4.194, 3.396, -6.654], [0.122, 7.628, -6.571], [0.012, 3.386, -6.644], [0.101, 0.851, -6.571], [-4.193, 10.144, -6.596], [-4.241, 7.57, -6.668], [-8.4, 10.216, -6.629], [-8.356, 7.649, -6.635], [0.0, 6.781, -4.214], [0.0, 4.226, -4.214], [0.0, 0.003, -4.214], [-8.341, 11.004, -4.214], [-4.17, 6.781, -4.214], [-4.17, 4.226, -4.214], [-8.341, 6.781, -4.214], [-4.17, 11.004, -4.214], [-2.085, 3.392, -3.01], [2.085, 7.615, -3.01], [2.085, 3.392, -3.01], [-10.426, 7.615, -3.01], [-6.256, 3.392, -3.01], [-2.085, 7.615, -3.01], [-6.256, 10.169, -3.01], [-6.256, 7.615, -3.01], [2.085, 6.781, -0.602], [2.085, 4.226, -0.602], [-10.426, 6.781, -0.602], [-6.256, 11.004, -0.602], [-2.085, 6.781, -0.602], [-2.085, 4.226, -0.602], [-6.256, 6.781, -0.602], [-6.256, 4.226, -0.602], [0.0, 3.392, 0.602], [0.0, 0.837, 0.602], [-8.341, 10.169, 0.602], [-8.341, 7.615, 0.602], [-4.17, 3.392, 0.602], [0.0, 7.615, 0.602], [-4.17, 10.169, 0.602], [-4.17, 7.615, 0.602], [0.0, 0.003, 3.01], [-8.341, 11.004, 3.01], [-8.341, 6.781, 3.01], [-4.17, 11.004, 3.01], [0.0, 6.781, 3.01], [0.0, 4.226, 3.01], [-4.17, 6.781, 3.01], [-4.17, 4.226, 3.01], [2.085, 3.392, 4.214], [-10.426, 7.615, 4.214], [-6.256, 10.169, 4.214], [-6.256, 7.615, 4.214], [-2.085, 3.392, 4.214], [2.085, 7.615, 4.214], [-6.256, 3.392, 4.214], [-2.085, 7.615, 4.214], [-10.229, 6.688, 6.509], [-6.244, 10.967, 6.621], [-6.259, 6.732, 6.62], [-6.41, 4.168, 6.64], [1.934, 6.745, 6.658], [2.037, 4.236, 6.653], [-1.979, 6.763, 6.637], [-1.927, 4.225, 6.594], [-8.275, 7.903, 7.498], [0.048, 0.846, 7.423], [-4.151, 3.496, 7.469], [-4.252, 9.774, 7.666], [-4.128, 7.226, 7.903], [-0.032, 7.785, 7.954], [0.036, 3.373, 8.064], [-8.342, 10.749, 8.206], [-11.273, 7.215, 9.533], [-8.612, 8.387, 9.908], [-5.302, 9.538, 9.986], [-3.786, 4.182, 9.969], [1.757, 5.833, 10.093], [-4.546, 6.845, 10.5], [0.388, 8.234, 10.532], [1.485, 3.208, 10.663], [-5.695, 11.862, 10.769], [-1.339, 3.593, 10.788], [-8.675, 11.964, 11.181], [-7.436, 6.142, 11.276], [-1.521, 6.077, 12.006], [-0.548, 0.797, 12.114], [-2.484, 9.302, 12.06], [-7.729, 9.482, 12.154], [-4.232, 4.125, 12.443], [-5.119, 9.335, 12.489], [1.032, 5.823, 12.548], [-10.456, 7.469, 12.569], [-5.931, 6.341, 13.201], [-3.361, 7.172, 13.244], [-2.371, 2.05, 13.265], [-0.734, 8.011, 13.311], [0.237, 2.849, 13.334], [-8.471, 5.492, 13.376], [-9.643, 10.471, 13.371], [-6.976, 11.39, 13.456], [-1.591, 4.972, 14.367], [3.617, 6.576, 14.446], [-7.778, 8.352, 14.487], [-2.558, 10.164, 14.455], [-4.41, 5.468, 15.235], [-4.881, 7.99, 15.263], [-3.875, 2.901, 15.26], [-10.709, 8.803, 15.299], [0.788, 7.122, 15.282], [1.29, 4.557, 15.292], [-10.105, 6.273, 15.322], [-5.424, 10.525, 15.327], [-7.234, 5.865, 16.29], [-2.039, 7.563, 16.222], [-1.038, 2.43, 16.252], [-8.333, 10.902, 16.303], [-9.101, 7.968, 17.222], [-3.854, 9.669, 17.23], [-2.838, 4.584, 17.191], [2.343, 6.26, 17.228], [-6.464, 8.807, 17.218], [-5.419, 3.742, 17.21], [-0.255, 5.418, 17.214], [-11.719, 7.113, 17.237], [-4.632, 6.7, 18.161], [0.551, 8.393, 18.177], [1.563, 3.298, 18.186], [-5.698, 11.783, 18.174], [-8.052, 9.663, 19.124], [-6.981, 4.581, 19.129], [-1.791, 6.27, 19.149], [-0.777, 1.193, 19.157], [-7.505, 7.122, 19.128], [-2.285, 8.812, 19.14], [-1.293, 3.728, 19.155], [-8.594, 12.208, 19.14], [-5.16, 9.232, 20.082], [-4.126, 4.15, 20.128], [1.05, 5.852, 20.134], [-10.402, 7.55, 20.092], [-7.008, 11.357, 21.03], [-5.935, 6.271, 21.055], [-0.748, 7.975, 21.097], [0.266, 2.884, 21.082], [-8.557, 5.43, 21.029], [-3.334, 7.115, 21.072], [-2.327, 2.038, 21.124], [-9.639, 10.51, 21.038], [-2.552, 10.089, 21.999], [-1.566, 4.99, 22.084], [3.671, 6.692, 22.029], [-7.775, 8.396, 21.955]]}}], "notes_on_the_results": {"notes": ["the chemical potentials given are in the middle of the range that the two crystals allow; the search could add or remove atoms at those, as if from a reservoir, and the interface energy includes what that gained; had the two crystals been their only source, with pure elements left over, the same cells would give about 0.9 J/m², or less if those elements reacted in turn", "at electron barriers under 0.18 eV the Fermi level is inside r²SCAN's own conduction band, whose electrons may hold the barrier up", "the calculated gap is 0.2 to 0.4 eV narrower than the measured one"]}, "run_times": ["structure search with the learned potential PET-MAD (198 atoms): 749 s on 16 vCPUs (AMD EPYC).", "r²SCAN relaxation in our DFT code (198 atoms): 441 s on 60 vCPUs (AMD EPYC).", "r²SCAN single point in our DFT code (198 atoms): 830 s on 60 vCPUs (AMD EPYC)."]}